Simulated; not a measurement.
{"formula": "Co2PdPt6", "space_group": "C2/m", "property": "orbital make-up of the electronic states", "method": {"name": "r²SCAN, with Löwdin's projections of the states", "program": "our DFT code", "known_error": "In our tests on 61 crystals, our DFT code and VASP agreed within 0.05 eV on a centre and 1 point on a share nine times in ten, but another choice of orbitals often changes a share by 10 to 60% of itself, and typically moves a centre by 0.1 eV, or by 0.3 for an early metal's d and 0.7 for a metal's p."}, "notes": ["Our DFT code projects the states on free atoms' orbitals, made orthogonal by Löwdin's method, and our own script averages over energy, so counts and shares are approximate.", "A shell's centre is the mean energy of the middle 80% of its filled states, over all its element's atoms, and its marks are the means around their 10% and 90% points. Its count includes its share of the bonds, so a formally empty shell has one too.", "Energies are from the Fermi level, and states are counted down to −12 eV. A shell may have gaps between its marks, so its centre is a mean and needn't be a level. Weight in a distant band can pull a mark far out, and the centre too.", "Densities of states are of both spins, and are converged to about 5%, except beside narrow peaks and in dips. Those at the Fermi level are averaged over about 0.1 eV, so beside a steep edge they take in its tail.", "The rest of the states lies in shells that aren't named, such as most elements' outer s, or in no orbital, as between the atoms. Most metals' empty p shells aren't projected on, so their neighbours' counts and shares take in part of that weight.", "These states are calculated without spin–orbit coupling, which would split Pt 5d.", "The remaining notes are on the crystal's structure and ground state.", "r²SCAN puts the magnetic metals Cr, Fe and Co too low in energy beside many of their compounds, so one that has been made can seem unstable, most of all where that element is among its competing phases.", "r²SCAN can give a metal moments that are too large, or that the real one lacks, and can choose the wrong order."], "structure": {"cell": {"a": 8.659, "b": 3.874, "c": 8.214, "beta": 108.58}, "sites": [["Co", "4i", 0.332, 0, 0.778], ["Pd", "2a", 0, 0, 0], ["Pt", "4i", 0.0034, 0, 0.6716], ["Pt", "4i", 0.3297, 0, 0.4444], ["Pt", "4i", 0.3329, 0, 0.1083]], "relaxed_in": "r²SCAN", "starting_structure": "a calculated one from the Alexandria database"}, "values": {"filled_shells": {"Co 3d": {"electrons_per_atom": 7.6, "centre_eV": -2.69, "lower_mark_eV": -5.0, "upper_mark_eV": -0.6}, "Pd 4d": {"electrons_per_atom": 9.3, "centre_eV": -3.1, "lower_mark_eV": -5.6, "upper_mark_eV": -0.8}, "Pt 5d": {"electrons_per_atom": 9.0, "centre_eV": -3.49, "lower_mark_eV": -6.1, "upper_mark_eV": -0.8}}, "states_at_the_fermi_level_per_eV_per_atom": 0.9, "mean_states_per_eV_per_atom_in_ranges_from_the_fermi_level": {"−1.5 to 0 eV": 1.27, "−0.3 to 0 eV": 1.04, "0 to 0.3 eV": 0.83, "0 to 1.5 eV": 0.72}, "shares_at_the_fermi_level_percent": {"Pt 5d": 59, "Co 3d": 23, "Pd 4d": 10, "the rest": 9}, "states_at_the_fermi_level_per_eV_per_atom_of_its_element": {"Co 3d": 0.92, "Pd 4d": 0.78, "Pt 5d": 0.79}}, "ground_state": {"method": "r²SCAN", "program": "our DFT code", "energy_above_hull_meV_per_atom": 39, "magnetic_order": "ferromagnetic"}, "notes_on_the_results": {"notes": ["Within 1.5 eV of the Fermi level the density of states, per eV and atom and averaged over about 0.1 eV, is highest (1.58) at the lower end of that range. Within 1.5 eV of the Fermi level it is lowest (0.32) at the upper end of that range."]}, "run_times": {"this_property": ["Our DFT code, r²SCAN single point with density of states (9 atoms, 11×11×11 k-mesh, 19×19×19 k-mesh for the density of states, spin-polarised): 4.5 min on 16 vCPUs (AMD EPYC)."]}}